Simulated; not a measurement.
{"formula": "RbMg4Bi2As", "space_group": "P4/mmm", "property": "band gap", "method": {"name": "HSE06, without phonons or spin–orbit coupling, but for the values that name the coupling", "program": "dft", "known_error": "In our tests on 56 compounds of Tl, Pb or Bi, HSE06 without spin–orbit coupling missed the measured gap by 0.5 eV on average, and was usually too wide."}, "notes": ["The change that spin–orbit coupling makes to the gap is from HSE06 made self-consistent with it.", "In our tests on 16 gaps under 4 eV, HSE06 with the coupling was 0.2 eV narrower than measured on average, and it can be 1 eV narrower in an ionic crystal.", "The remaining notes are on the crystal's structure and ground state.", "The ground state's two gaps alone don't show whether spin–orbit coupling has inverted the bands."], "caution": "Some of these results are doubtful; see the notes after them.", "structure": {"cell": {"a": 4.636, "c": 10.965}, "sites": [["Rb", "1a", 0, 0, 0], ["Mg", "4i", 0, 0.5, 0.3476], ["Bi", "2h", 0.5, 0.5, 0.1953], ["As", "1b", 0, 0, 0.5]], "relaxed_in": "r²SCAN+rVV10", "starting_structure": "a calculated one from the Open Quantum Materials Database"}, "values": {"band_gap_eV": 0.97, "gap_type": "indirect", "valence_top_at": "X", "conduction_bottom_at": "Γ", "least_direct_gap_eV": 1.12, "least_direct_gap_at": "Γ", "band_gap_with_spin_orbit_eV": 0.61, "gap_type_with_spin_orbit": "direct, or nearly so", "least_direct_gap_with_spin_orbit_eV": 0.61}, "ground_state": {"method": "r²SCAN+rVV10", "program": "dft", "energy_above_hull_meV_per_atom": 19, "band_gap_eV": 0.81, "band_gap_with_spin_orbit_eV": 0.49, "magnetic_order": "none"}, "notes_on_the_results": {"notes": ["In so narrow a gap the coupling may have inverted the bands, which this calculation doesn't check."]}, "run_times": {"this_property": ["HSE06 single point with band energies, 2 runs (8 atoms): 9 s (75 k-points, bands at 6 k-points) and 21 s (64 k-points, bands at 2 k-points) on 16 vCPUs.", "HSE06+SOC single point with band energies (8 atoms, 75 k-points, bands at 2 k-points): 69 s on 32 vCPUs (AMD EPYC).", "Together these used 45 vCPU-minutes."]}}